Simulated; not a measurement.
{"kind": "a ferroelectric domain wall in a random alloy", "material": "Hf₀.₈₇₅Zr₀.₁₂₅O₂", "phase": "the polar orthorhombic phase (Pca2₁), with its long axis a, its polar and spacer layers of oxygen stacked along b, and its polar axis c. Its non-polar parent is taken as the cubic fluorite", "condition": "on its own relaxed lattice", "wall": "180° wall on (010), with the tetragonal pattern reversed and the polar layers in register, which is locally Pbca", "domains": "B is A under the operation (a,b,−c) about a cation's site of the cubic fluorite. The tetragonal pattern is the oxygen columns' alternating shift along a.", "route": "As the wall moves, each oxygen stays within its own tetrahedron of cations.", "method": "Plane-wave PAW DFT at 0 K, with no applied field and no zero-point energy, in the DFT code, whose builds are named with the runs below. The main method is r²SCAN+rVV10, on whose forces the structures were relaxed. The periodic cell has 168 sites and two walls, and is 35 Å long. It holds one random arrangement (number 1), with the guests spread evenly over the planes, and its lattice is the single domain's, relaxed in the host's shape. The wall's energy is the mean of four walls, from two cells in which the domains have changed places, so that the alloy's local preference for either domain cancels. One wall was then put at four places, 5.0 Å apart, which climbing elastic bands join. The learned potential PET-MAD proposed starts and steps. It relaxed 6 shaken copies of each single domain, 11 of each place of the wall and several starting paths for each band, and DFT tried the lowest. A copy of a single domain in which a row had reversed wasn't counted, though in a rich alloy one can be lower. The values in r²SCAN, PBEsol, LDA and HSE06 are single points on the main method's structures, stretched as each one's lattice of the pure host is, which tend to agree better than separate relaxations would. In a rich alloy the pure host's stretch leaves the other methods under stress. The DFT code's energies are on a shifted 2×2×1 k-mesh, at a cutoff of 540 eV (510 in HSE06). Its search for lower electronic states was on for each of those points, which were closed shells, without spin.", "numerical_checks": "One arrangement in a small cell is only a sample. Along one series of AlScN the wall's energy strayed from a smooth trend by up to about 20%. Barriers hold only for the cell that is named, since in AlN eight lone defects' effects on one changed by 100% of their mean size, on average, in a cell of twice the area.", "series": ["The 180° wall on (010), with the tetragonal pattern reversed and the polar layers in register, which is locally Pbca, moving so that each oxygen stays within its own tetrahedron of cations, in HfO₂ alloyed with Zr, in arrangement 1, changing the share of its Hf that is replaced", "The 180° wall on (010), with the tetragonal pattern reversed and the polar layers in register, which is locally Pbca, moving so that each oxygen stays within its own tetrahedron of cations, in HfO₂ with about 12% of its Hf replaced, in arrangement 1, changing the guests"], "lab_check": "No measured wall energy, barrier or binding energy was found for HfO₂ or ZrO₂, so these values are unchecked. Of the first twelve 180° walls calculated in Hf₀.₅Zr₀.₅O₂, the main method's lowest is the one that is locally Pbca, which is the one that has been imaged (PMC8814215). That is a weak test, since earlier calculations agree. A preprint's line scans find more La at two of HfO₂'s walls than in the domains (arXiv:2603.15041), and our mark, set beforehand, was that La paired with a vacancy binds by over 0.05 eV at more than half of the walls. It does so at four of the six that were calculated, one of them by only 0.07 eV, and the other two give no binding, since the vacancy hops. That too is weak, as it tests only a sign, and our rule for telling a hop was settled after those runs.", "wall_energy_mJ_per_m2": {"r²SCAN+rVV10": -39, "r²SCAN": -28, "PBEsol": -31, "LDA": -39, "HSE06": -19}, "mean_barrier_of_the_three_steps_in_both_directions_mJ_per_m2": {"r²SCAN+rVV10": 637, "r²SCAN": 613, "PBEsol": 577, "LDA": 605, "HSE06": 571}, "agreement": "The methods agree on the sign of the wall's energy, and span 51% of the largest value. The methods agree on the sign of the mean barrier to one step of the wall, and span 10% of the largest value.", "frame": "The wall lies in the xy plane, with the domain A above it and B below, and a step moves it upwards, so that B grows. From the non-polar parent, A's cations are shifted against its anions towards +x, and B's towards −x, and at a 90° wall both towards +z as well. A row is a line of atoms along x.", "steps": [{"band": 1, "cations_beside_the_oxygens_that_move": {"Hf": 7, "Zr": 1}, "barrier_upwards_and_downwards_eV": {"r²SCAN+rVV10": [2.095, 2.107], "r²SCAN": [2.027, 2.036], "PBEsol": [1.894, 1.903], "LDA": [1.951, 1.962], "HSE06": [1.891, 1.894]}}, {"band": 2, "cations_beside_the_oxygens_that_move": {"Hf": 7, "Zr": 1}, "barrier_upwards_and_downwards_eV": {"r²SCAN+rVV10": [2.116, 2.11], "r²SCAN": [2.045, 2.04], "PBEsol": [1.911, 1.907], "LDA": [1.971, 1.965], "HSE06": [1.902, 1.9]}}, {"band": 3, "cations_beside_the_oxygens_that_move": {"Hf": 7, "Zr": 1}, "barrier_upwards_and_downwards_eV": {"r²SCAN+rVV10": [2.095, 2.096], "r²SCAN": [2.026, 2.027], "PBEsol": [1.895, 1.896], "LDA": [1.952, 1.952], "HSE06": [1.89, 1.891]}}], "in_r²SCAN+rVV10": {"lattice_Å": {"a": 5.236, "b": 5.023, "c": 5.048}, "shift_between_the_domains_as_a_share_of_the_pure_host's": 1.0, "wall's_area_in_the_cell_Å2": 52.9, "pure_host's_wall_energy_mJ_per_m2": -39, "bonds_and_charges": {"about": "An ion's neighbours are the counter-ions within 1.27 times the mean of its three shortest bonds.", "in_a_single_domain": {"O": {"least_and_most_Bader_charge": [-1.37, -1.35]}, "Hf": {"ions_by_number_of_neighbours": {"7": 49}, "shortest_mean_longest_bond_Å": [2.024, 2.144, 2.232], "least_and_most_Bader_charge": [2.73, 2.73]}, "Zr": {"ions_by_number_of_neighbours": {"7": 7}, "shortest_mean_longest_bond_Å": [2.032, 2.157, 2.249], "least_and_most_Bader_charge": [2.69, 2.7]}}, "within_2.9_Å_of_the_walls": {"O": {"least_and_most_Bader_charge": [-1.37, -1.35]}, "Hf": {"ions_by_number_of_neighbours": {"7": 16}, "shortest_mean_longest_bond_Å": [2.024, 2.142, 2.216], "least_and_most_Bader_charge": [2.73, 2.73]}}}}, "gap_on_the_k-mesh,_which_misses_Γ,_in_a_single_domain_and_with_the_walls_eV": {"r²SCAN+rVV10": [4.99, 4.94], "HSE06": [6.12, 6.07]}, "structure_in_r²SCAN+rVV10": {"about": "The atoms within 2.9 Å of the plane where the domains were joined, in Å.", "cell": [[5.048, 5.236, 0.0], [-5.048, 5.236, 0.0], [-0.007, -0.001, 35.099]], "atoms": ["O 1.902 0.666 -2.100", "O -0.624 7.180 -2.119", "O 1.921 3.284 -2.882", "O 4.447 4.566 -2.885", "O 1.909 5.900 -2.110", "O -0.617 1.949 -2.114", "O -3.134 3.278 -2.878", "O -0.592 4.561 -2.883", "Hf 0.030 0.181 -1.154", "Hf 2.556 2.441 -1.149", "Hf 0.034 5.417 -1.154", "Hf -2.489 2.436 -1.154", "O 1.284 1.371 0.232", "O -1.238 6.485 0.226", "O 1.256 3.869 -0.225", "O 3.781 3.987 -0.231", "O 1.286 6.604 0.226", "O -1.239 1.248 0.227", "O -3.792 3.866 -0.227", "O -1.267 3.987 -0.227", "Hf -0.018 2.800 1.152", "Hf -2.541 5.055 1.150", "Hf -0.011 8.035 1.151", "Hf 2.508 5.058 1.150", "O 0.606 1.944 2.883", "O -1.898 5.895 2.881", "O 0.640 4.562 2.119", "O 3.164 3.284 2.100", "O 0.617 7.183 2.883", "O -1.908 0.664 2.885", "O -4.413 4.566 2.114", "O -1.893 3.281 2.109"]}, "run_times": ["r²SCAN+rVV10 relaxation of the unit cell, with starts or steps proposed by the learned potential PET-MAD, and its Berry phases (12 atoms): 73 s on 8 vCPUs (AMD EPYC).", "r²SCAN+rVV10 relaxations and elastic bands of a clean wall in the DFT code, with starts or steps proposed by the learned potential PET-MAD and a rough term for long-range fields (84 atoms): 2,185 s on 16 vCPUs (AMD EPYC).", "r²SCAN+rVV10 single points, with a search for lower electronic states, 2 runs (84 to 168 atoms): 265 to 2,055 s each on 16 vCPUs (AMD EPYC, Intel Xeon).", "r²SCAN+rVV10 relaxations of the alloy's two single domains, in the DFT code, with starts or steps proposed by the learned potential PET-MAD (168 atoms): 285 s on 16 vCPUs (AMD EPYC 9R45).", "r²SCAN+rVV10 relaxations of the alloy with the wall at one place, in the DFT code, with starts or steps proposed by the learned potential PET-MAD, 5 runs (168 atoms): 158 to 359 s each on 16 vCPUs (AMD EPYC, Intel Xeon, Intel Xeon 6975P-C).", "r²SCAN+rVV10 elastic bands of one step of the wall, in the DFT code, with starts or steps proposed by the learned potential PET-MAD, 3 runs (168 atoms): 2,385 to 4,184 s each on 16 vCPUs (AMD EPYC, Intel Xeon).", "r²SCAN relaxation of the unit cell, with starts or steps proposed by the learned potential PET-MAD, and its Berry phases (12 atoms): 61 s on 8 vCPUs (AMD EPYC).", "r²SCAN single points, with a search for lower electronic states (168 atoms): 1,571 s on 16 vCPUs (AMD EPYC).", "PBEsol relaxation of the unit cell, with starts or steps proposed by the learned potential PET-MAD, and its Berry phases (12 atoms): 63 s on 8 vCPUs (AMD EPYC).", "PBEsol single points, with a search for lower electronic states (168 atoms): 648 s on 16 vCPUs (Intel Xeon).", "LDA relaxation of the unit cell, with starts or steps proposed by the learned potential PET-MAD, and its Berry phases (12 atoms): 55 s on 8 vCPUs (AMD EPYC).", "LDA single points, with a search for lower electronic states (168 atoms): 368 s on 16 vCPUs (AMD EPYC).", "HSE06 relaxation of the unit cell, with starts or steps proposed by the learned potential PET-MAD (12 atoms): 63 s on 8 vCPUs (AMD EPYC).", "HSE06 single points, with a search for lower electronic states (168 atoms): 215 s on one H100."]}